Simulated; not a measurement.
{"formula": "CuZnGaSe3", "space_group": "Cm", "property": "orbital make-up of the electronic states", "method": {"name": "r²SCAN, with Löwdin's projections of the states", "program": "our DFT code", "known_error": "In our tests on 61 crystals, our DFT code and VASP agreed within 0.05 eV on a centre and 1 point on a share nine times in ten, but another choice of orbitals often changes a share by 10 to 60% of itself, and typically moves a centre by 0.1 eV, or by 0.3 for an early metal's d and 0.7 for a metal's p."}, "notes": ["Our DFT code projects the states on free atoms' orbitals, made orthogonal by Löwdin's method, and our own script averages over energy, so counts and shares are approximate.", "A shell's centre is the mean energy of the middle 80% of its filled states, over all its element's atoms, and its marks are the means around their 10% and 90% points. Its count includes its share of the bonds, so a formally empty shell has one too.", "In our tests against measurement (in arXiv:1505.05245 and arXiv:2007.11150), r²SCAN put the d states of Zn and Cd 1.6 to 3.2 eV too high.", "Energies are from the valence-band top, and states are counted down to −12 eV, or −17 for Zn 3d, Ga 4s, Ga 4p and Se 4p. A shell may have gaps between its marks, so its centre is a mean and needn't be a level. Weight in a distant band can pull a mark far out, and the centre too.", "The shares of the highest filled and the lowest empty state are means over any states that are degenerate with them. Those within 0.3 eV can differ, since a flatter band nearby can outweigh that state.", "These states are calculated without spin–orbit coupling, which would split Se 4p.", "The remaining notes are on the crystal's structure and ground state.", "r²SCAN puts Cu's and Ag's filled d levels too high, so such a compound's gap is typically 0.6 to 1.1 eV too narrow, and can close."], "caution": "Some of these results are doubtful; see the notes after them.", "values": {"filled_shells": {"Cu 3d": {"electrons_per_atom": 9.8, "centre_eV": -1.84, "lower_mark_eV": -3.5, "upper_mark_eV": -0.9}, "Zn 3d": {"electrons_per_atom": 10.0, "centre_eV": -7.54, "lower_mark_eV": -7.8, "upper_mark_eV": -7.0}, "Ga 4s": {"electrons_per_atom": 1.1, "centre_eV": -8.18, "lower_mark_eV": -14.5, "upper_mark_eV": -4.6}, "Ga 4p": {"electrons_per_atom": 1.7, "centre_eV": null, "lower_mark_eV": null, "upper_mark_eV": -2.5}, "Se 4p": {"electrons_per_atom": 4.8, "centre_eV": -3.86, "lower_mark_eV": -6.6, "upper_mark_eV": -1.4}}, "shares_within_0.3_eV_of_the_valence_band_top_percent": {"Se 4p": 50, "Cu 3d": 46, "Ga 4p": 1, "Zn 3d": 1, "the rest": 3}, "shares_within_0.3_eV_of_the_conduction_band_bottom_percent": {"Ga 4s": 25, "Se 4p": 21, "Ga 4p": 4, "Cu 3d": 3, "the rest": 47}, "shares_of_the_highest_filled_state_percent": {"Se 4p": 55, "Cu 3d": 42, "Zn 3d": 1, "the rest": 2}, "shares_of_the_lowest_empty_state_percent": {"Ga 4s": 27, "Se 4p": 12, "Ga 4p": 3, "Cu 3d": 1, "the rest": 57}}, "structure": {"cell": {"a": 13.153, "b": 3.971, "c": 5.63, "beta": 115.33}, "sites": [["Cu", "2a", 0, 0, 0], ["Zn", "2a", 0.3359, 0, 0.3425], ["Ga", "2a", 0.6635, 0, 0.6841], ["Se", "2a", 0.1636, 0, 0.4214], ["Se", "2a", 0.4996, 0, 0.7633], ["Se", "2a", 0.8347, 0, 0.086]], "relaxed_in": "r²SCAN", "starting_structure": "a calculated one from the Materials Project"}, "ground_state": {"method": "r²SCAN", "program": "our DFT code", "energy_above_hull_meV_per_atom": 15, "magnetic_order": "none"}, "notes_on_the_results": {"notes": ["Part of Ga 4p lies far down, among the s bands, which pull its lower mark down to −14.1 eV, and can pull its centre too, which comes out at −6.81 eV, so neither is given as a value.", "The rest of the states lies in shells that aren't named, such as most elements' outer s, or in no orbital, as between the atoms. At the conduction-band bottom it is so large that the named shells are a poor description. Most metals' empty p shells aren't projected on, so their neighbours' counts and shares take in part of that weight."]}, "run_times": {"this_property": ["Our DFT code, r²SCAN single point with density of states (6 atoms, 384 k-points, 2,475-point k-mesh for the density of states): 39 s on 16 vCPUs (AMD EPYC)."]}}